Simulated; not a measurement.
{"formula": "NbCoIr", "space_group": "P6_3/mmc", "property": "magnetic moments under pressure", "method": {"name": "r²SCAN, from cells of slightly less and more volume with the shape and atoms relaxed, at 0 K", "program": "dft", "known_error": "In our tests of r²SCAN on three strongly magnetic metals, the net moment's fall with pressure was within 12% of the measured one in two of them, but three times too small in YFe₂, and in 29 crystals whose d ln m/d ln V was 1 or more, another meta-GGA found no magnetic order in half, and typically differed by a factor of two in the rest."}, "notes": ["The values leave out spin–orbit coupling.", "The remaining notes are on the crystal's structure and ground state.", "r²SCAN puts the magnetic metals Cr, Fe and Co too low in energy beside many of their compounds, so one that has been made can seem unstable, most of all where that element is among its competing phases.", "r²SCAN can give a metal moments that are too large, or that the real one lacks, and can choose the wrong order."], "values": {"log_moment_slope_with_log_volume": 3.51, "hydrostatic_bulk_modulus_GPa": 259}, "structure": {"cell": {"a": 4.245, "c": 5.36}, "sites": [["Nb", "2c", "1/3", "2/3", 0.25], ["Co", "2d", "1/3", "2/3", 0.75], ["Ir", "2a", 0, 0, 0]], "relaxed_in": "r²SCAN", "starting_structure": "a calculated one from the Open Quantum Materials Database"}, "ground_state": {"method": "r²SCAN", "program": "dft", "energy_above_hull_meV_per_atom": 21, "magnetic_order": "antiferromagnetic"}, "notes_on_the_results": {"notes": ["With 2% less and more volume (steps of 0.02 in ln V), and the shape and atoms relaxed, in the same magnetic order, the pressure changes by +5.40 and −4.96 GPa, which is a bulk modulus of 259 GPa. Each 1% of volume changes a by 0.32% and c by 0.35%.", "The integral of the spin density's size, which is 0.50 μB per atom, changes by −7.42% when squeezed and by +6.64% when stretched, so d ln m/d ln V is 3.51."]}, "run_times": {"this_property": ["r²SCAN relaxation in a fixed cell, 5 runs (6 atoms, 1,296 k-points, spin-polarised, 1 step): 12 to 13 s each on 16 vCPUs (AMD EPYC), summing to 61 s."]}}